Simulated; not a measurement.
{"formula": "TlGeCl3", "space_group": "P2_1/m", "property": "relaxed structure and formation energy", "method": {"name": "r²SCAN+rVV10", "program": "our DFT code"}, "notes": ["The values with spin–orbit coupling rest on a further run, with no atom moved. All the others leave it out. In our tests on six compounds, our DFT code and VASP differed by 0.01 eV per atom on average in the coupling's effect on the formation energy.", "The hull is built from a list of measured and predicted phases of these elements, in the same method. Most of those were relaxed by a learned potential and then loosely by DFT, which in a few left the potential's cell as it was.", "Without spin–orbit coupling, which lowers free atoms of Tl, Pb, Bi and Po, the cohesive energy is too high.", "A label such as Cl1 counts that element's sites, in the structure's order.", "The formation energy is relative to hcp Tl, diamond Ge and Cl₂ molecules.", "Without spin–orbit coupling, the gap in r²SCAN+rVV10 of a halide of Tl or Pb is typically about 10% too narrow.", "With spin–orbit coupling a gap in r²SCAN+rVV10 is usually too narrow, so it needn't be nearer the real one than the gap without."], "values": {"formation_energy_eV_per_atom": -1.1, "energy_above_hull_meV_per_atom": 0, "cohesive_energy_eV_per_atom": 3.17, "band_gap_eV": 3.48, "gap_is_direct": false, "least_direct_gap_eV": 3.51, "density_g_per_cm3": 4.56, "volume_Å3_per_atom": 27.89, "magnetic_order": "none", "formation_energy_with_spin_orbit_eV_per_atom": -1.062, "band_gap_with_spin_orbit_eV": 3.37, "least_direct_gap_with_spin_orbit_eV": 3.39, "dimensions_of_bonding": 3, "is_polar": false, "nearest_neighbours_Å": {"Ge–Cl": 2.31, "Tl–Cl": 3.25}, "neighbours": {"Tl": "9 Cl at 3.25 to 3.57 Å and 1 Ge at 3.54 Å", "Ge": "3 Cl (2 at 2.31 and 1 at 2.33 Å) and 1 Tl at 3.54 Å [GeCl₃, with angles of 94 and 95°]", "Cl1": "1 Ge at 2.33 Å and 3 Tl (1 at 3.33 and 2 at 3.57 Å)", "Cl2": "1 Ge at 2.31 Å and 3 Tl (1 at 3.25, 1 at 3.30 and 1 at 3.37 Å)"}, "shortest_distances_of_other_pairs_Å": {"Ge–Ge": 3.84}, "lowest_mixture_of_other_formulas": [{"formula": "Tl2GeCl6", "space_group": "Fm-3m", "share_of_atoms": 0.9, "formation_energy_eV_per_atom": -1.189, "structure_is_by_analogy": true}, {"formula": "Ge", "share_of_atoms": 0.1}], "energy_above_that_mixture_meV_per_atom": -30}, "structure": {"cell": {"a": 5.695, "b": 6.808, "c": 7.409, "beta": 103.89}, "sites": [["Tl", "2e", 0.1801, 0.25, 0.2843], ["Ge", "2e", 0.415, 0.25, 0.8833], ["Cl", "2e", 0.8155, 0.25, 0.8589], ["Cl", "4f", 0.2983, -0.0003, 0.6696]], "relaxed_in": "r²SCAN+rVV10", "before_relaxation": {"source": "a calculated one from the Alexandria database", "space_group": "P2_1/m", "cell": {"a": 5.75, "b": 7.168, "c": 8.1, "beta": 106.76}, "sites": [["Tl", "2e", 0.1689, 0.25, 0.3021], ["Ge", "2e", 0.4227, 0.25, 0.8806], ["Cl", "2e", 0.8364, 0.25, 0.8907], ["Cl", "4f", 0.3151, 0.0062, 0.6768]]}}, "notes_on_the_results": {"notes": ["DFT reaches this structure both by itself and after a learned potential has taken the relaxation's first steps. No distortion of lower symmetry was looked for, except any that an order of spins or orbitals brings, so the crystal may be unstable against one.", "Through its 9 Cl, Tl shares edges with 8 Tl and 3 Ge, and corners with 2 Tl and 3 Ge. Through its 3 Cl, Ge shares edges with 3 Tl, and corners with 3 Tl.", "Another structure of this formula, one built by analogy in space group Pnma, lies 24 meV per atom above the crystal.", "No moments survive from a start with parallel spins.", "The band gap is indirect, from a point near k = (0.49, 0.28, 0.07) to the zone-boundary point k = (0.5, 0, −0.5). The least direct gap lies at a point near k = (0.46, 0.03, 0.14). Here k is in the reciprocal axes of the conventional cell."], "on_the_method": {"known_error": "On compounds with a large volume per atom in our tests, it missed measured formation enthalpies by 0.06 eV per atom and volumes by 1.7% on average. Its competing phases and elements may have used any of our builds. Put on one zero, their energies agreed within 0.13 meV per atom in nine of ten, but about one magnetic run in fifty ended in another state."}}, "run_times": {"relaxation_and_ground_state": ["The learned potential PET-MAD, first guess at the structure, which DFT may not use (10 atoms): 23 s on 4 vCPUs (Intel Xeon).", "Our DFT code, r²SCAN+rVV10 single point, 3 runs (10 atoms): from 5 s (24 k-points) to 14 s (36 k-points, spin-polarised) on 4 vCPUs (AMD EPYC), summing to 32 s.", "Our DFT code, r²SCAN+rVV10 relaxation, 2 runs (10 atoms): 9 s (150 k-points, 2 steps) and 10 s (36 k-points, 7 steps) on 16 vCPUs.", "Our DFT code, r²SCAN+rVV10 relaxation, 2 runs (10 atoms, 24 k-points): 9 s (3 steps) and 12 s (6 steps) on 4 vCPUs (AMD EPYC).", "Our DFT code, r²SCAN+rVV10 single point with band energies, 2 runs (10 atoms, 36 k-points): 7 s (bands at 100 k-points) and 7 s (bands at 44 k-points) on 16 vCPUs.", "Our DFT code, r²SCAN+rVV10 single point with band energies (10 atoms, 36 k-points, bands at 17 k-points): 9 s on 4 vCPUs (AMD EPYC).", "Our DFT code, r²SCAN+rVV10+SOC single point with band energies, 2 runs (10 atoms, 24 k-points): 6 s (bands at 13 k-points) and 23 s (with a search for the band edges over many further k-points) on 16 vCPUs.", "Together these used 22 vCPU-minutes."]}}